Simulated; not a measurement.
{"material": "amorphous SiO₂/largely crystalline HfO₂ with an oxide layer of 50% Be and 50% La, at 3.6×10¹⁴ cations/cm²", "family": "thinner and thicker dipole layers between amorphous silica and largely crystalline hafnia", "design": {"dopant": "La", "codopant": "Be", "share": 50, "cations": 4}, "added_cations_1e14_per_cm2": {"Be": 1.81, "La": 1.81}, "method": "Learned potentials made this structure. NEP89 quenched the two films, and PET-MAD relaxed them, and then, with every mass set to 25 u, melted the middle of the stack at 5000 K, held it at 3200 K for 4.5 ps, cooled it to 1400 K in 9 ps and then to 100 K, and relaxed it. r²SCAN at 500 eV (PAW, Γ point, dipole correction) then relaxed it for up to 12 steps, towards 0.12 eV/Å. Atoms tagged 0 stayed where the potentials put them, and those tagged 2 moved as one body. The undoped stacks' and crystalline oxides' values were calculated beforehand in the DFT code, with the same PAW files. A threshold shift is the vacuum step of a blank, which is the same stack with a layer of HfO₂, less this stack's. The blank's layer has as many cations as this one. What HSE06 adds to the blank is taken from a blank with eight. No cell was tested for whether bonds still join the silica to the hafnia.", "check_against_measurements": "At this dose the method failed its check. With La, Al and Y, mean shifts from the blank were 0.165 V off, where predicting no shift gives 0.166, though the three came out in the measured order. From the stack with no layer, which wasn't the check's zero, they were 0.05 V off. The measured values were interpolated or scaled from other doses, and the other elements and quantities are unchecked at this one. No measured shift was compared for Be. Measured with La alone, in other stacks: −55 mV for each 10¹⁴/cm² (Suarez-Segovia et al., IEEE Electron Device Letters), and −0.35 V from a cap of unknown dose (Sato et al., VLSI Symposium 2008).", "limits": "There is no silicon channel, gate metal or fixed charge, and the layer was put at the interface by hand. The potentials have no explicit long-range electrostatics. PET-MAD's energies favour large dipoles more than r²SCAN's do, so it probably exaggerates differences between layers. The slab's free faces can set its gap. The melt's height is fixed by an assumed volume for each oxide, which the added thickness mostly repeats.", "note": "This is one small glass. Its step scatters from glass to glass by 0.6 to 1.2 V, depending on the layer, so only the mean of many is a prediction. A state's shares are as the DFT code divides it among the atoms, and another division would give other shares.", "zero_of_the_shifts": "The blank only adds HfO₂ to HfO₂, which should shift nothing, yet its vacuum step lies 0.21 ± 0.05 V from that of the stack with no layer, for an unknown cause. So the zero of these shifts is unsure by about that much, and those from the blank were mostly more negative than the measured ones.", "threshold_shift_of_all_cells_V": {"mean": -0.301, "standard_error": 0.077, "cells": 127, "mean_from_the_stack_with_no_layer": -0.089}, "r2SCAN": {"vacuum_step_hafnia_less_silica_eV": -1.471, "slab_gap_eV": 4.221, "highest_filled_state_shares": {"O": 0.95, "Si": 0.03, "Hf": 0.01, "La": 0.01, "Be": 0.0}, "lowest_empty_state_shares": {"O": 0.4, "Si": 0.0, "Hf": 0.6, "La": 0.0, "Be": 0.0}, "threshold_shift_V": -0.371, "largest_force_left_eV_per_angstrom": 0.111, "dopants": {"Be": {"effective_coordination_number": 2.96, "oxygen_bond_angstrom": 1.544, "share_of_its_oxygens_on_Si": 0.0, "share_of_its_oxygens_on_Hf": 1.0}, "La": {"effective_coordination_number": 5.26, "oxygen_bond_angstrom": 2.428, "share_of_its_oxygens_on_Si": 0.55, "share_of_its_oxygens_on_Hf": 0.64}}, "Si_O_Si_bridges": 43, "oxygens_on_one_Si": 10, "O_O_bonds": 0}, "structure_from_the_learned_potentials": {"cell_angstrom": [10.5, 10.5, 28.0], "elements": "O Si O Si O O O Si Si Si Si O O O O O O O Si O O O O O O O O Si Si O O O Si Si Si Si O O O O O Si O Si Si O O Si O O O Si Si Si O O Si O O O O O O O O O O Si Si O O Si O O O Hf Hf O O O O Hf Hf O O Hf O O O Hf Hf O Hf O O O O O O Hf Hf Hf O Hf Hf O O O O O O O O O Hf Hf Hf O O O O Hf Hf O O O Hf O O Hf O Hf Hf O Hf O O O O Hf O O O O O La O O Be La O Be O", "tags": "000111001000100001110011001000101100001100001110000111111100111110111110122111221122221221111121112222111211111111122221222222111121212122122222111111111", "positions_angstrom": [[5.39, 8.342, 5.971], [2.246, 3.444, 6.055], [2.34, 6.485, 8.039], [1.121, 9.284, 14.185], [9.222, 5.047, 10.84], [3.665, 8.264, 12.577], [1.194, 2.421, 5.338], [0.856, 8.887, 6.554], [7.976, 4.205, 10.132], [4.861, 2.137, 6.67], [2.404, 6.354, 6.41], [0.125, 1.775, 7.663], [9.423, 9.254, 10.7], [1.341, 10.381, 6.116], [5.27, 7.155, 8.287], [6.27, 3.005, 6.682], [5.158, 4.375, 8.53], [3.263, 3.747, 10.041], [1.753, 1.17, 11.295], [8.239, 9.6, 13.044], [3.773, 2.955, 5.763], [7.704, 4.504, 8.565], [8.969, 7.162, 12.528], [3.953, 4.557, 12.419], [3.962, 6.274, 6.041], [1.108, 8.76, 8.151], [2.499, 7.972, 10.238], [6.443, 4.4, 7.534], [5.823, 9.786, 6.585], [7.312, 9.922, 5.996], [7.265, 0.228, 10.357], [1.628, 7.661, 5.815], [7.142, 9.458, 14.3], [6.986, 1.719, 10.884], [0.986, 2.712, 8.643], [5.941, 8.342, 9.142], [6.418, 5.698, 6.542], [5.719, 9.681, 8.214], [2.822, 10.394, 11.189], [0.335, 1.039, 12.022], [4.353, 1.982, 8.221], [0.433, 1.247, 6.159], [5.031, 0.62, 6.111], [8.786, 10.09, 6.549], [9.384, 8.684, 12.25], [4.994, 8.706, 10.427], [0.392, 8.959, 12.773], [1.553, 7.498, 9.053], [9.752, 8.802, 6.286], [9.444, 0.815, 5.697], [1.853, 4.984, 5.72], [2.765, 3.913, 11.588], [0.279, 5.122, 10.333], [3.503, 8.899, 11.093], [0.346, 0.035, 14.894], [2.502, 2.4, 12.104], [4.037, 8.891, 14.028], [5.519, 2.417, 10.49], [0.121, 3.906, 9.29], [8.699, 10.322, 8.164], [7.508, 8.251, 9.435], [6.946, 4.649, 11.314], [5.555, 9.499, 13.875], [0.374, 6.595, 9.694], [1.557, 1.699, 9.758], [2.088, 3.343, 7.654], [1.396, 4.82, 11.451], [8.297, 9.692, 9.626], [4.549, 3.117, 9.346], [8.179, 2.601, 10.202], [7.017, 1.968, 12.472], [5.295, 6.881, 6.685], [9.106, 7.28, 17.798], [7.778, 0.588, 22.658], [7.45, 9.338, 20.845], [4.856, 5.87, 18.438], [7.209, 0.628, 17.092], [1.059, 5.79, 16.977], [10.219, 0.593, 22.607], [4.921, 9.344, 20.649], [5.899, 9.415, 17.009], [10.239, 5.85, 18.523], [1.087, 4.088, 21.134], [2.527, 4.087, 22.66], [4.968, 7.593, 22.607], [8.924, 5.838, 22.234], [0.915, 4.114, 19.027], [7.778, 4.088, 22.662], [2.2, 2.338, 20.846], [2.284, 4.165, 17.396], [5.614, 3.573, 12.959], [6.617, 5.846, 17.322], [10.072, 2.507, 18.444], [6.17, 4.056, 18.982], [2.528, 0.587, 22.66], [3.942, 7.972, 15.34], [2.719, 9.941, 14.224], [0.862, 2.71, 16.905], [7.45, 2.339, 20.847], [3.672, 5.837, 22.235], [3.673, 9.336, 22.234], [6.337, 4.09, 21.135], [9.379, 3.873, 13.476], [10.306, 9.186, 18.455], [2.396, 7.379, 16.51], [2.2, 9.338, 20.845], [3.618, 0.558, 18.353], [6.115, 7.67, 19.005], [8.839, 4.349, 18.329], [3.645, 4.097, 18.867], [7.499, 0.335, 15.104], [8.435, 9.605, 17.77], [6.686, 4.88, 13.907], [3.613, 5.615, 16.808], [4.741, 2.317, 18.532], [1.086, 0.588, 21.134], [8.924, 2.339, 22.235], [10.219, 4.093, 22.604], [10.173, 2.345, 20.65], [5.897, 2.202, 16.866], [7.778, 7.588, 22.659], [1.088, 7.588, 21.132], [8.923, 9.338, 22.234], [2.528, 7.587, 22.658], [10.172, 9.347, 20.648], [10.171, 5.847, 20.648], [7.292, 7.829, 17.148], [0.796, 7.528, 19.127], [6.149, 0.673, 19.009], [8.285, 5.309, 12.854], [2.2, 5.837, 20.845], [4.709, 9.368, 18.593], [6.337, 7.588, 21.134], [0.468, 0.63, 18.846], [6.337, 0.588, 21.133], [1.392, 9.104, 17.223], [7.45, 5.837, 20.848], [10.219, 7.593, 22.605], [3.651, 7.702, 18.242], [3.673, 2.337, 22.236], [4.922, 2.344, 20.651], [4.968, 4.092, 22.607], [4.968, 0.59, 22.606], [4.921, 5.847, 20.65], [4.839, 2.559, 14.359], [2.023, 0.731, 16.472], [7.478, 8.137, 15.182], [8.738, 1.814, 17.26], [7.326, 4.64, 18.093], [9.352, 1.594, 13.63], [1.256, 7.868, 14.932], [4.814, 2.551, 15.811], [3.512, 2.668, 16.695]]}, "structure_after_r2SCAN": {"cell_angstrom": [10.5, 10.5, 28.0], "elements": "O Si O Si O O O Si Si Si Si O O O O O O O Si O O O O O O O O Si Si O O O Si Si Si Si O O O O O Si O Si Si O O Si O O O Si Si Si O O Si O O O O O O O O O O Si Si O O Si O O O Hf Hf O O O O Hf Hf O O Hf O O O Hf Hf O Hf O O O O O O Hf Hf Hf O Hf Hf O O O O O O O O O Hf Hf Hf O O O O Hf Hf O O O Hf O O Hf O Hf Hf O Hf O O O O Hf O O O O O La O O Be La O Be O", "tags": "000111001000100001110011001000101100001100001110000111111100111110111110122111221122221221111121112222111211111111122221222222111121212122122222111111111", "positions_angstrom": [[5.39, 8.342, 5.971], [2.246, 3.444, 6.055], [2.34, 6.485, 8.039], [1.132, 9.54, 14.24], [9.209, 5.092, 10.83], [3.721, 8.381, 12.614], [1.194, 2.421, 5.338], [0.856, 8.887, 6.554], [7.967, 4.236, 10.136], [4.861, 2.137, 6.67], [2.404, 6.354, 6.41], [0.125, 1.775, 7.663], [9.416, 9.339, 10.729], [1.341, 10.381, 6.116], [5.27, 7.155, 8.287], [6.27, 3.005, 6.682], [5.158, 4.375, 8.53], [3.256, 3.77, 10.031], [1.78, 1.184, 11.279], [8.228, 9.81, 13.05], [3.773, 2.955, 5.763], [7.704, 4.504, 8.565], [8.885, 7.32, 12.538], [3.934, 4.581, 12.423], [3.962, 6.274, 6.041], [1.108, 8.76, 8.151], [2.49, 7.968, 10.262], [6.443, 4.4, 7.534], [5.823, 9.786, 6.585], [7.312, 9.922, 5.996], [7.236, 0.263, 10.342], [1.628, 7.661, 5.815], [7.148, 9.752, 14.324], [6.97, 1.75, 10.884], [0.986, 2.712, 8.643], [5.941, 8.342, 9.142], [6.418, 5.698, 6.542], [5.719, 9.681, 8.214], [2.836, 10.408, 11.15], [0.363, 1.087, 12.004], [4.353, 1.982, 8.221], [0.433, 1.247, 6.159], [5.031, 0.62, 6.111], [8.786, 10.09, 6.549], [9.35, 8.835, 12.301], [4.991, 8.693, 10.422], [0.335, 9.088, 12.896], [1.553, 7.498, 9.053], [9.752, 8.802, 6.286], [9.444, 0.815, 5.697], [1.853, 4.984, 5.72], [2.765, 3.924, 11.576], [0.271, 5.124, 10.331], [3.51, 8.912, 11.092], [0.422, 0.342, 14.924], [2.554, 2.399, 12.091], [4.066, 9.153, 14.004], [5.508, 2.446, 10.49], [0.121, 3.906, 9.29], [8.699, 10.322, 8.164], [7.507, 8.277, 9.452], [6.92, 4.7, 11.292], [5.572, 9.799, 13.859], [0.376, 6.594, 9.69], [1.581, 1.711, 9.746], [2.088, 3.343, 7.654], [1.375, 4.8, 11.458], [8.287, 9.726, 9.636], [4.537, 3.124, 9.339], [8.175, 2.634, 10.224], [7.004, 2.019, 12.468], [5.295, 6.881, 6.685], [9.336, 7.697, 17.768], [7.969, 1.019, 22.688], [7.641, 9.769, 20.874], [5.05, 6.284, 18.479], [7.393, 1.02, 17.109], [1.238, 6.164, 17.028], [10.41, 1.024, 22.637], [5.112, 9.776, 20.678], [6.076, 9.817, 17.054], [10.414, 6.261, 18.551], [1.279, 4.519, 21.163], [2.718, 4.518, 22.69], [5.159, 8.024, 22.636], [9.115, 6.27, 22.263], [1.104, 4.528, 19.059], [7.969, 4.519, 22.692], [2.392, 2.769, 20.875], [2.488, 4.566, 17.449], [5.615, 3.621, 12.947], [6.819, 6.252, 17.37], [10.274, 2.906, 18.459], [6.372, 4.468, 19.016], [2.719, 1.018, 22.689], [4.006, 8.346, 15.389], [2.728, 10.18, 14.124], [1.087, 3.083, 16.946], [7.641, 2.771, 20.876], [3.864, 6.269, 22.264], [3.864, 9.768, 22.263], [6.529, 4.521, 21.164], [9.357, 4.037, 13.442], [10.514, 9.621, 18.475], [2.524, 7.782, 16.624], [2.391, 9.769, 20.875], [3.82, 0.981, 18.319], [6.318, 8.095, 19.037], [9.031, 4.749, 18.351], [3.841, 4.506, 18.928], [7.568, 0.633, 15.108], [8.623, 10.008, 17.8], [6.646, 4.975, 13.87], [3.8, 6.037, 16.88], [4.95, 2.736, 18.552], [1.278, 1.02, 21.164], [9.115, 2.77, 22.265], [10.41, 4.525, 22.633], [10.364, 2.776, 20.679], [6.125, 2.632, 16.882], [7.97, 8.019, 22.689], [1.279, 8.02, 21.161], [9.114, 9.769, 22.264], [2.719, 8.018, 22.687], [10.363, 9.779, 20.677], [10.362, 6.278, 20.678], [7.488, 8.232, 17.207], [0.997, 7.952, 19.133], [6.346, 1.098, 19.029], [8.237, 5.445, 12.824], [2.391, 6.268, 20.875], [4.883, 9.79, 18.626], [6.528, 8.02, 21.163], [0.648, 1.049, 18.904], [6.528, 1.019, 21.163], [1.628, 9.593, 17.263], [7.642, 6.269, 20.877], [10.41, 8.024, 22.634], [3.837, 8.111, 18.327], [3.864, 2.768, 22.265], [5.114, 2.775, 20.681], [5.159, 4.524, 22.636], [5.16, 1.021, 22.635], [5.112, 6.278, 20.679], [4.903, 2.632, 14.411], [2.246, 1.151, 16.363], [7.506, 8.456, 15.225], [8.938, 2.186, 17.286], [7.522, 5.038, 18.118], [9.377, 1.769, 13.59], [1.3, 8.19, 15.087], [5.016, 2.914, 15.846], [3.738, 3.111, 16.729]]}, "run_times": ["melt and quench of 2 cells with the learned potential PET-MAD, 64 runs (153 atoms): 1,815 to 4,744 s each on 4 vCPUs (AMD EPYC, Intel Xeon).", "r²SCAN relaxation, 127 runs (153 atoms): 96 to 649 s each on 16 vCPUs (AMD EPYC, Intel Xeon).", "HSE06 single point, 4 runs (153 atoms): 370 to 755 s each on 16 vCPUs (AMD EPYC, Intel Xeon)."]}